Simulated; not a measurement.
{"formula": "SrCu2Se2", "space_group": "P-3m1", "property": "elastic stiffness", "method": {"name": "r²SCAN, from the stresses under strains of about 1% with the atoms relaxed, at 0 K", "program": "dft", "known_error": "In our tests of r²SCAN on semiconductors and insulators without moments, the bulk modulus was typically 6% from the measured one (167 crystals), and the shear modulus 4%, mostly too high (57)."}, "notes": ["The constants are the independent ones, in Voigt's notation, with x along a and y in the plane of a and b.", "The remaining notes are on the crystal's structure and ground state.", "r²SCAN puts Cu's and Ag's filled d levels too high, so such a compound's gap is typically 0.6 to 1.1 eV too narrow, and can close."], "caution": "The crystal's structure or ground state is in some doubt; see the notes after the results.", "structure": {"cell": {"a": 4.16, "c": 7.018}, "sites": [["Sr", "1a", 0, 0, 0], ["Cu", "2d", "1/3", "2/3", 0.3707], ["Se", "2d", "1/3", "2/3", 0.7281]], "relaxed_in": "r²SCAN", "starting_structure": "a calculated one from the Alexandria database"}, "values": {"bulk_modulus_GPa": null, "shear_modulus_GPa": null, "young_modulus_GPa": null, "poisson_ratio": null, "elastically_stable": false, "elastic_constants_GPa": {"C11": 115, "C12": 40.6, "C13": 39.1, "C33": 120, "C44": -9.2, "C14": 1.3}, "density_g_per_cm3": 5.88}, "ground_state": {"method": "r²SCAN", "program": "dft", "energy_above_hull_meV_per_atom": 68, "magnetic_order": "none"}, "notes_on_the_results": {"notes": ["The crystal is mechanically unstable, and has no moduli: the strain ε₄ lowers its energy.", "The remaining notes are on the crystal's structure and ground state.", "Another structure of this formula, one built by analogy in space group Pnma, lies 32 meV per atom below the crystal."]}, "run_times": {"this_property": ["r²SCAN relaxation in a fixed cell for the elastic constants, 4 runs (5 atoms, 576 k-points): from 10 s to 21 s (both of those: 4 steps) on 16 vCPUs, summing to 58 s.", "r²SCAN relaxation in a fixed cell for the elastic constants (5 atoms, 576 k-points, 1 step): 10 s on 4 vCPUs (Intel Xeon).", "r²SCAN single point for the elastic constants (5 atoms, 576 k-points): 10 s on 4 vCPUs (Intel Xeon).", "Together these used 17 vCPU-minutes."]}}